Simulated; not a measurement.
{"formula": "RbDyO2", "space_group": "R-3m", "property": "point defect", "of": {"defect": "Ba on Rb's site"}, "method": {"name": "r²SCAN supercell at one k-point, searched from several starting structures in PBEsol, corrected for its size, and set against HSE06's band edges", "program": "VASP 6.6.1, with our DFT code for the band edges and the permittivity, and pydefect 0.10.1 for the correction"}, "notes": ["Charges from +1 to −3 were calculated, in a supercell of 48 atoms whose images lie 9.7 Å apart. There, at one mean-value k-point, away from Γ, VASP relaxed 20 defect structures with PBEsol, and then, with r²SCAN, the best at each charge that the defect held. A relaxation stops, often at its first step in the second functional, once it is predicted to gain under 4 meV more in the first or 8 meV in the second, and that gain is counted. One that runs out of steps may have up to 50 meV left. The size correction (after Kumagai and Oba) uses a static permittivity of 10.0 to 17.0 by axis.", "Aligned by the mean electrostatic potential, HSE06's valence-band top lies 0.72 eV below r²SCAN's, and its conduction-band bottom 0.27 eV above r²SCAN's, whose gap is 4.08 eV with the supercell's settings. The 4f electrons of Dy are held in the core, so any band edge, level or trapping that they would bring is left out. Unless it is said below, a deep level stays put while those edges move, so its depth changes by that edge's shift.", "The remaining notes are on the crystal's structure and ground state.", "Dy is calculated as trivalent, with its 4f electrons held in the core, so their moment and levels are left out. Its PAW file is pslibrary's, regenerated with an added f projector that was set by agreement with VASP.", "The gap in r²SCAN is usually too narrow, but the 4f levels that are left out, above all Pr's and Tb's, can really lie inside a wide gap, and make the real one narrower still."], "caution": "Some of these results are doubtful; see the notes after them.", "values": {"host_band_gap_eV": 5.08, "stable_charges": [1, 0], "further_charges_may_be_stable": true, "transition_levels": [{"charges": "+1/0", "above_valence_band_eV": null, "below_conduction_band_eV": null}], "formation_energy_with_fermi_level_at_valence_band_top_eV": {"+1": -2.7, "0": null}, "formation_energy_with_fermi_level_in_mid_gap_eV": -0.16, "growth_for_these_energies": {"favours_the_defect": "most", "chemical_potentials_from_elements_at_0_K_eV": {"Ba": -1.48, "Rb": 0.0}, "in_equilibrium_with": ["elemental Rb", "solid BaDy₂O₄ from the Materials Project"]}, "unpaired_electrons": {"+1": 0, "0": 1}}, "structure": {"cell": {"a": 3.478, "c": 19.527}, "sites": [["Rb", "3a", 0, 0, 0], ["Dy", "3b", 0, 0, 0.5], ["O", "6c", 0, 0, 0.2253]], "relaxed_in": "r²SCAN", "starting_structure": "a measured one from the Crystallography Open Database"}, "ground_state": {"method": "r²SCAN", "program": "our DFT code", "energy_above_hull_meV_per_atom": 0, "magnetic_order_without_4f_moments": "none"}, "notes_on_the_results": {"notes": ["It isn't known whether the defect can turn negative.", "At a charge of +1, it has 6 O at 2.79 Å and 6 Rb at 3.54 to 3.57 Å, where Rb had 6 O at 2.91 Å and 6 Rb at 3.48 Å. At a charge of 0 the defect has the localised electron. 34% of its orbital is on one Ba. The Ba's 6 bonds to O, of 2.79 Å, lengthen by between 0.04 and 0.09 Å.", "The following capture's numbers are only for information, and aren't settled, since the energy of one of its two charges isn't. At a charge of 0 the defect can capture a hole from the valence-band top, which frees 4.33 eV. The atoms then move, by 1.4 amu^½ Å in mass-weighted distance, and give 0.61 eV to phonons, so the emission peaks at 3.72 eV. Of that relaxation, 0.42 eV is the correction for the cell's size, mostly for the ions' polarisation beyond it. The motion and its forces are only those within the cell. By the forces that set off that motion, the phonons' mean energy is 45 meV, and so the Huang–Rhys factor is 14. That makes the band 0.39 eV wide at half its height in the cold, and 0.46 eV at 300 K. The two states' parabolas cross 5.7 eV up, which is the classical barrier to capture without light. Any error in HSE06's gap passes into these energies.", "At a charge of −1 the extra electrons spread widely from each of the search's usual starting structures that settled in PBEsol, whose conduction band lies too low. So four distorted starting structures were relaxed again at a k-point where that band lies 0.30 eV higher. The lowest structure that kept those electrons localised gave no such state back at the usual k-point, with its atoms held. A DX centre isn't ruled out.", "At a charge of 0 the electron is loosely trapped. In our tests such ones came out up to 1.1 eV deeper than in HSE06, so that charge's energy and levels aren't settled.", "These numbers aren't settled, and are only for information. With the Fermi level at the valence-band top, the formation energy came out at 1.63 eV at a charge of 0. A localised carrier's energy is from an orbital of the distorted cell without it, and moves with its band edge from r²SCAN to HSE06. Counted from the valence-band top, the runs put the level (+1/0) at 4.33 eV.", "O₂ is taken as no richer than at 1000 K and 1 bar, and all else is at 0 K. With the Fermi level less than 2.70 eV above the valence-band top its energy is below zero, so it would form until it had pushed the Fermi level back.", "Only the nearest neighbours are listed, so longer bonds may be left out. HSE06 often makes so wide a gap too narrow, by a few tenths of an eV or, in the widest, by over 2 eV, so levels may lie further from one edge or both than is given, and one just inside the true gap may be missed. The edges' error also passes into the formation energies of charged states, and of those with a shallow or localised carrier.", "Another form of this crystal is 2 meV per atom lower, so this one may be unstable to a distortion that this supercell can't hold."], "on_the_method": {"known_error": "Twenty donors' levels were 0.15 eV from measured ones on average, but the seven deeper than 0.1 eV were 0.4 off and the worst 1.4; formation energies were 0.5 eV off for Schottky and Frenkel pairs, nearly all in halides, and a like calculation of neutral oxygen vacancies was 0.8 eV off."}}, "run_times": {"this_property": ["Our DFT code, r²SCAN single point (4 atoms, 196 k-points): 5 s on 4 vCPUs (AMD EPYC).", "Our DFT code, HSE06 single point with band energies (4 atoms, 81 k-points, bands at 2 k-points): 19 s on 16 vCPUs (AMD EPYC).", "Our DFT code, r²SCAN single point with band energies (4 atoms, 432 k-points, bands at 4 k-points): 7 s on 4 vCPUs (AMD EPYC).", "Our DFT code, r²SCAN DFPT Γ-point phonons, permittivity and Born charges with their ground state (4 atoms, 196 k-points, 256-point k-mesh for the field's response in a reduced basis, 672-point k-mesh for the sum of the electric susceptibility): 99 s on 4 vCPUs (Intel Xeon 6975P-C).", "pydefect, finite-size charge corrections, 30 runs: 2 to 3 s each on 4 vCPUs (AMD EPYC), summing to 86 s.", "Its runs, timed or not, include those on the perfect crystal, and any on an element, but not those behind its hull of competing phases."]}}